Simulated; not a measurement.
{"formula": "Co(VO)2(PO4)2·4H2O", "space_group": "P-1", "property": "dielectric response", "method": {"name": "r²SCAN+U (U = 2.3 eV on Co and 1 eV on V) finite displacements for the vibrations and the Born charges, by forces and Berry phases, and HSE06 perturbation theory for the electronic permittivity, at 0 K, in its magnetic order", "program": "dft", "known_error": "In our tests of this method on magnetic insulators in which HSE06 gave a value, most of them with a U, the electronic permittivity was typically 5% from the measured one (12 crystals, whose mean errors reached 10%), and the static one typically 7% (15, many measured at room temperature, whose mean errors reached 21%), but no tested crystal was molecular or hydrogen-bonded."}, "notes": ["Perturbation theory here doesn't take r²SCAN with spin, so the electronic permittivity is HSE06's, on the same structure.", "Harmonic stretches of bonds to H lie several per cent above the real ones.", "Any group that turns in the real crystal, and would add to the static permittivity, is held here in one orientation.", "The indices and the reflectance, at normal incidence, hold well below the gap and above the vibrations, and the polarisability is by Clausius and Mossotti's relation. A single permittivity is a mean over directions, and the single index and the reflectance follow from the mean electronic permittivity. The principal indices are listed lowest first, and the birefringence is their spread.", "Tensors have x along a and y in the plane of a and b, and a Born tensor is that of the atom at its site's listed position, with a row for each direction of the field. An element's sites are numbered in the structure's order.", "The listed frequencies are harmonic, at Γ and transverse, with each degenerate set given once. Stability away from Γ wasn't calculated.", "The remaining notes are on the crystal's structure and ground state.", "The crystal's structure is within 0.1 Å of space group I4/m.", "In our tests on oxides, the gap in r²SCAN with a U missed measured ones by 0.5 eV on average, and was about as often too wide as too narrow.", "r²SCAN+U can choose the wrong magnetic order, or give one to a crystal that really has none.", "With a U, an order of the d orbitals can distort a crystal far more than it really does."], "caution": "The crystal's structure or ground state is in some doubt; see the notes after the results.", "structure": {"cell": {"a": 6.252, "b": 6.252, "c": 7.977, "alpha": 112.9, "beta": 112.57, "gamma": 90.01}, "sites": [["Co", "1a", 0, 0, 0], ["V", "2i", 0.2756, 0.2764, 0.5533], ["H", "2i", 0.1179, 0.3042, 0.885], ["H", "2i", 0.2428, 0.4178, 0.1232], ["H", "2i", 0.2983, 0.7601, 0.8815], ["H", "2i", 0.4193, 0.8827, 0.1199], ["P", "2i", 0.2501, 0.7498, 0.5001], ["O", "2i", 0.0137, 0.2968, 0.6372], ["O", "2i", 0.1581, 0.1575, 0.3138], ["O", "2i", 0.1917, 0.2702, 0.002], ["O", "2i", 0.2698, 0.8097, 0.0023], ["O", "2i", 0.2952, 0.6211, 0.6372], ["O", "2i", 0.3387, 0.0147, 0.6367], ["O", "2i", 0.3806, 0.6598, 0.3637]], "relaxed_in": "r²SCAN+U (U = 2.3 eV on Co and 1 eV on V)", "starting_structure": "a measured one from the Crystallography Open Database"}, "values": {"static_permittivity": 5.81, "electronic_permittivity": 2.81, "ionic_permittivity": 2.99, "refractive_index": 1.68, "principal_refractive_indices": [1.674, 1.674, 1.685], "birefringence": 0.011, "reflectance_below_the_gap": 0.064, "electronic_polarisability_Å3_per_formula_unit": 23.5, "static_permittivity_tensor": [[5.86, 0.01, -0.01], [0.01, 5.82, 0.02], [-0.01, 0.02, 5.74]], "electronic_permittivity_tensor": [[2.8, 0, 0], [0, 2.8, 0], [0, 0, 2.84]], "born_charges_e": [{"site": "Co", "mean": 2.1, "tensor": [[2.22, -0.04, -0.03], [0.05, 2.21, -0.02], [-0.03, 0.01, 1.88]]}, {"site": "V", "mean": 3.33, "tensor": [[3.87, 0.03, 0], [-0.04, 3.86, 0], [0, 0, 2.27]]}, {"site": "H1", "mean": 0.62, "tensor": [[0.34, 0.01, -0.08], [-0.01, 0.43, -0.33], [-0.02, -0.32, 1.08]]}, {"site": "H2", "mean": 0.64, "tensor": [[0.35, 0.02, 0.1], [0, 0.45, 0.36], [0.04, 0.34, 1.12]]}, {"site": "H3", "mean": 0.63, "tensor": [[0.44, 0, -0.35], [-0.02, 0.35, 0.09], [-0.32, 0.03, 1.11]]}, {"site": "H4", "mean": 0.62, "tensor": [[0.45, 0.01, 0.35], [-0.02, 0.34, -0.09], [0.33, -0.02, 1.08]]}, {"site": "P", "mean": 3.64, "tensor": [[4.47, -0.15, 0], [0.15, 4.47, 0], [-0.01, -0.01, 1.97]]}, {"site": "O1", "mean": -1.8, "tensor": [[-3.09, 0.03, -0.36], [-0.02, -1.11, 0.2], [-0.01, 0.14, -1.21]]}, {"site": "O2", "mean": -1.07, "tensor": [[-0.69, 0.01, 0], [-0.01, -0.68, 0], [-0.02, 0, -1.85]]}, {"site": "O3", "mean": -1.11, "tensor": [[-0.86, -0.22, 0.01], [-0.2, -1.05, -0.03], [0, -0.01, -1.43]]}, {"site": "O4", "mean": -1.11, "tensor": [[-1.04, 0.2, 0], [0.22, -0.86, 0.01], [0.01, 0.01, -1.43]]}, {"site": "O5", "mean": -1.81, "tensor": [[-1.11, 0.02, 0.21], [-0.03, -3.09, 0.35], [0.15, 0.01, -1.22]]}, {"site": "O6", "mean": -1.81, "tensor": [[-1.12, 0.02, -0.21], [-0.03, -3.1, -0.36], [-0.15, 0, -1.21]]}, {"site": "O7", "mean": -1.81, "tensor": [[-3.1, 0.03, 0.35], [-0.02, -1.12, -0.22], [0.01, -0.16, -1.22]]}], "infrared_active_frequencies_cm-1": [94, 95, 176, 178, 192, 215, 216, 222, 246, 279, 286, 300, 300, 362, 382, 384, 440, 440, 503, 540, 541, 565, 609, 669, 726, 728, 852, 892, 974, 1005, 1005, 1015, 1118, 1592, 1592, 3448, 3451, 3509, 3518], "permittivity_that_each_adds": [0.04, 0.03, 0.02, 0.01, 0.14, 0.05, 0.04, 0.01, 0.28, 0.0, 0.1, 0.08, 0.08, 0.03, 0.21, 0.22, 0.37, 0.36, 0.0, 0.01, 0.01, 0.24, 0.0, 0.05, 0.04, 0.04, 0.0, 0.0, 0.0, 0.2, 0.2, 0.01, 0.05, 0.0, 0.0, 0.01, 0.01, 0.04, 0.0], "other_optical_frequencies_cm-1": [88, 115, 115, 134, 149, 187, 201, 209, 221, 232, 232, 247, 254, 302, 352, 425, 426, 446, 507, 534, 556, 574, 580, 629, 769, 817, 851, 856, 989, 1002, 1009, 1009, 1031, 1605, 1621, 3442, 3479, 3500, 3508], "highest_polar_longitudinal_frequency_cm-1": 3598}, "ground_state": {"method": "r²SCAN+U", "program": "dft", "energy_above_hull_meV_per_atom": 0, "magnetic_order": "antiferromagnetic", "kind_of_order_is_decided_in_this_method": false}, "notes_on_the_results": {"notes": ["Of the 2.99 that the ions add to the mean permittivity, 0.37 comes from the vibration at 440 cm⁻¹ (kinetic energy 58% O and 36% V), 0.36 from that at 440 cm⁻¹ (58% O and 36% V) and 0.28 from that at 246 cm⁻¹ (69% O, 18% V and 13% H). The lowest vibration that adds 0.1 or more is at 192 cm⁻¹ (58% Co, 29% O and 11% P), and adds 0.14. The polar vibrations' mean frequency, weighted by what each adds and taken over inverse squares, is 360 cm⁻¹. That leaves out those under 178 cm⁻¹, which together add only 0.10.", "The lowest optical vibration's kinetic energy is 96% O, and the highest one's 92% H.", "The structure's symmetry forbids piezoelectricity.", "For comparison, the crystal was relaxed again and calculated wholly in PBEsol, with a U of 3.32 eV on Co and 2.4 eV on V. Its volume there is 0.9% smaller, and its space group is I4/m. Its gap on the k-mesh is then 2.37 eV. That gives a mean electronic permittivity of 3.18 and a static one of 6.19, with the lowest vibration at 97 cm⁻¹. That relaxation, and any run in PBEsol with phonons or Berry phases, count in this record's times, but not in its values.", "The remaining notes are on the crystal's structure and ground state.", "The crystal's relaxation began in space group I4/m with 27 atoms in the primitive cell, and didn't keep that symmetry.", "The magnetic order is undecided, since the lowest states are too close to rank with confidence.", "The gap depends on the order: in r²SCAN+U and on the same k-points, another state, with a net moment of 5.0 μB per formula unit, has a gap that is 0.21 eV narrower."]}, "run_times": {"this_property": ["r²SCAN+U finite-difference Γ-point phonons with their ground state (54 atoms, 36 k-points, spin-polarised): 79 min on 16 vCPUs (AMD EPYC).", "r²SCAN+U single point with Berry-phase polarisation, 82 runs (54 atoms, 4×4×4 k-mesh, spin-polarised): 37 s to 3.2 min each on 16 vCPUs (AMD EPYC), summing to 2.9 h.", "HSE06 single point (54 atoms, 8 k-points, spin-polarised): 31 min on 16 vCPUs (AMD EPYC).", "HSE06 DFPT permittivity and Born charges with their ground state (54 atoms, 8 k-points, further k-points of its own for the field's response, spin-polarised): 11 min on 32 vCPUs (AMD EPYC).", "PBEsol+U single point, 3 runs (54 atoms, spin-polarised): from 18 s (3×3×3 k-mesh) to 36 s (72 k-points) on 16 vCPUs (AMD EPYC), summing to 75 s.", "PBEsol+U search for the lowest filling of the orbitals (54 atoms, 8 k-points, spin-polarised, light settings): 5.6 min on 4 vCPUs (AMD EPYC).", "PBEsol+U relaxation (54 atoms, 3×3×3 k-mesh, spin-polarised, 9 steps): 58 s on 16 vCPUs (AMD EPYC).", "PBEsol+U single point with band energies, 2 runs (54 atoms, 72 k-points, spin-polarised): 20 s (bands at 5 k-points) and 39 s (bands at 46 k-points) on 16 vCPUs (AMD EPYC).", "PBEsol+U DFPT Γ-point phonons, permittivity and Born charges with their ground state (54 atoms, 36 k-points, 144-point k-mesh for the field's response in a reduced basis, spin-polarised): 1.9 h on 32 vCPUs (AMD EPYC).", "Together these used 145 vCPU-hours."]}}